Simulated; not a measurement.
{"material": "amorphous Si₅₀Ti₅₀ oxide", "family": "optical oxide films and glasses", "design": {"base": "Ti", "second": "Si", "second_percent": 50, "third": null, "third_percent": 0, "fourth": null, "fourth_percent": 0}, "nominal_atomic_percent": {"O": 66.67, "Si": 16.67, "Ti": 16.67}, "method": "One cell of this glass, which learned potentials quenched from the melt and DFT then relaxed. One cell's values scatter about the glass's. Springs kept the hot anions from pairing. So fast a quench leaves more disorder than a real glass has, and the composition may really crystallise or unmix. VASP then calculated the cells in r²SCAN+rVV10 at one k-point, without spin. A cell counts as relaxed if no force is over 0.15 eV/Å. A learned potential proposes how the ions follow a strain or a field, and directions in which it slides are pinned. That can leave one cell's modulus a fifth too high. The moduli are Voigt's averages, an upper bound. Neighbours are counted within 1.32 times the cation's usual distance to its three nearest anions, and their means are over the cations. The mean bond length averages each kind of bond's median. The formation energy is from the elements' crystals and molecules, whose runs had their own cutoff and k-meshes, with no correction. The electrons' responses are plain r²SCAN's. The spectrum is of independent electrons on a finer mesh, with the empty bands raised by HSE06's shift. Tauc's line is fitted where α is 30,000 to 200,000 per cm, and no gap is given where it ends well below the cells' lowest transitions. The index is at 633 nm, from ε∞ in a finite field, with that spectrum's dispersion.", "check_against_measurements": {"summary": "Against measurements on dense films and bulk glasses of oxides and oxynitrides, this method's mean error, and its root-mean-square error in a change, were: density 1% low and 5% (45 cases); Young's modulus 18% low and 21% (29 cases); index 1% high and 3% (34 cases); dielectric constant κ 3% low and 37% (76 cases); Tauc gap 13% low and 23% (31 cases, and 1 with no value). Over amorphous materials of all sorts, they were 1% high and 2% for 50 bond lengths, and 1% high and 13% for 53 coordination numbers. No formation energy or thermal conductivity was compared.", "properties": {"density": {"bar": "met", "least_change_taken_as_resolved": "12%"}, "Young's modulus": {"bar": "missed, with an error in a change of 21% (23% among films), against a bar of 11% and 64% for predicting no change", "least_change_taken_as_resolved": "26%"}, "refractive index": {"bar": "missed, with an error in a change of 4.1% among films, against a bar of 3.5% and 19% for predicting no change", "least_change_taken_as_resolved": "7%"}, "dielectric constant κ": {"bar": "missed, with an error in a change of 37% (45% among films), against a bar of 15% and 90% for predicting no change", "least_change_taken_as_resolved": "57%"}, "Tauc gap": {"bar": "missed, with an error in a change of 23%, against a bar of 9% and 39% for predicting no change", "least_change_taken_as_resolved": "26%"}, "mean bond length": {"bar": "missed, with an error in a change of 2.7% among films, against a bar of 2% and 22% for predicting no change", "least_change_taken_as_resolved": "4%"}, "mean coordination number": {"bar": "missed, with an error in a change of 13% (15% among films), against a bar of 10% and 69% for predicting no change", "least_change_taken_as_resolved": "17%"}}}, "atoms_in_the_cell": {"O": 68, "Si": 17, "Ti": 17}, "density_g_per_cm3": 2.71, "youngs_modulus_gpa": 71.066, "mean_coordination": 4.412, "mean_bond_length_angstrom": 1.744, "formation_energy_ev_per_atom": -3.116, "bulk_modulus_gpa": 47.596, "shear_modulus_gpa": 28.4, "failures": [], "structure_from_the_learned_potential": {"cubic_cell_side_angstrom": 11.315, "positions_angstrom": {"O": [[9.98, 4.192, 7.656], [4.896, 2.97, 10.357], [9.16, 1.709, 7.48], [7.193, 0.474, 6.435], [11.04, 10.049, 0.116], [7.873, 6.397, 1.383], [9.533, 10.481, 6.778], [6.577, 6.285, 7.959], [7.554, 5.729, 3.903], [2.206, 1.025, 5.198], [5.375, 9.809, 10.261], [3.091, 8.017, 3.058], [9.611, 7.883, 0.075], [3.527, 0.236, 2.968], [6.859, 10.427, 4.243], [9.686, 2.627, 10.166], [5.136, 9.169, 1.855], [3.955, 7.316, 0.517], [3.134, 10.238, 8.277], [7.94, 2.365, 0.799], [0.452, 2.886, 6.082], [3.352, 9.979, 5.086], [5.604, 2.67, 1.958], [6.789, 0.274, 1.896], [8.08, 8.27, 3.209], [7.831, 8.496, 7.001], [1.222, 6.411, 8.024], [4.471, 7.903, 7.798], [8.989, 0.142, 11.028], [0.865, 5.636, 10.532], [5.167, 6.553, 2.679], [9.953, 5.268, 0.426], [0.532, 3.566, 0.838], [1.617, 8.117, 9.999], [9.222, 9.326, 9.104], [9.434, 3.592, 5.09], [11.216, 5.457, 5.813], [2.717, 2.177, 1.208], [5.463, 9.753, 6.473], [10.465, 8.061, 7.026], [2.07, 8.218, 6.2], [7.616, 9.53, 0.763], [9.377, 0.983, 4.962], [9.576, 10.578, 2.62], [0.919, 10.065, 3.871], [4.882, 0.909, 8.712], [11.227, 8.374, 2.169], [8.211, 6.223, 10.019], [5.589, 7.017, 5.441], [0.899, 0.618, 1.841], [3.25, 6.015, 9.692], [1.644, 3.089, 3.693], [4.876, 0.772, 5.226], [10.412, 2.368, 2.942], [7.276, 4.028, 9.029], [7.444, 1.611, 9.585], [0.797, 5.936, 1.89], [3.85, 4.745, 0.708], [3.08, 3.267, 5.969], [5.709, 5.745, 10.435], [5.333, 4.061, 4.613], [5.627, 3.054, 7.254], [0.766, 7.274, 4.327], [4.511, 0.377, 0.339], [2.071, 9.779, 1.289], [2.325, 11.189, 10.546], [9.894, 6.334, 3.182], [7.774, 2.296, 3.414]], "Si": [[10.59, 4.026, 6.152], [9.252, 9.051, 7.496], [4.312, 7.764, 2.032], [0.032, 6.947, 2.898], [4.208, 5.951, 10.985], [0.228, 5.117, 0.588], [8.906, 6.452, 0.132], [6.896, 5.59, 9.355], [9.267, 2.335, 4.07], [3.409, 0.178, 4.552], [6.147, 10.915, 5.578], [1.733, 6.558, 9.545], [8.831, 0.556, 6.415], [1.787, 2.61, 5.227], [8.553, 1.637, 10.816], [8.356, 6.708, 2.903], [7.017, 1.889, 2.04]], "Ti": [[5.804, 5.784, 4.172], [0.033, 10.184, 2.252], [4.81, 2.815, 5.746], [0.518, 7.029, 6.48], [9.252, 9.619, 10.88], [0.772, 2.438, 2.202], [5.878, 10.272, 0.641], [1.403, 9.641, 10.94], [4.284, 3.001, 0.745], [8.929, 3.087, 8.606], [4.09, 10.998, 9.707], [2.809, 0.28, 1.266], [7.884, 9.998, 2.72], [6.141, 7.752, 6.996], [5.887, 2.403, 8.998], [3.596, 9.181, 6.957], [2.016, 8.73, 4.322]]}}, "structure_relaxed_by_dft": {"cubic_cell_side_angstrom": 11.339, "positions_angstrom": {"O": [[10.007, 4.226, 7.649], [4.867, 2.99, 10.38], [9.083, 1.749, 7.505], [7.174, 0.464, 6.445], [11.063, 10.08, 0.137], [7.895, 6.4, 1.393], [9.52, 10.528, 6.843], [6.586, 6.296, 7.998], [7.572, 5.746, 3.931], [2.207, 1.037, 5.192], [5.408, 9.818, 10.258], [3.122, 8.067, 3.061], [9.637, 7.893, 0.087], [3.521, 0.213, 2.964], [6.871, 10.464, 4.23], [9.661, 2.634, 10.149], [5.197, 9.195, 1.871], [3.982, 7.361, 0.532], [3.135, 10.208, 8.314], [7.978, 2.372, 0.8], [0.467, 2.915, 6.08], [3.334, 10.009, 5.117], [5.621, 2.681, 1.936], [6.812, 0.277, 1.865], [8.092, 8.288, 3.21], [7.853, 8.504, 7.034], [1.223, 6.423, 8.049], [4.497, 7.913, 7.819], [9.015, 0.143, 11.025], [0.879, 5.659, 10.573], [5.206, 6.58, 2.699], [9.986, 5.277, 0.438], [0.549, 3.568, 0.842], [1.627, 8.136, 10.015], [9.253, 9.317, 9.148], [9.466, 3.608, 5.085], [11.257, 5.488, 5.802], [2.748, 2.167, 1.196], [5.467, 9.748, 6.452], [10.506, 8.112, 7.044], [2.084, 8.215, 6.204], [7.65, 9.546, 0.763], [9.377, 0.993, 4.996], [9.593, 10.602, 2.619], [0.939, 10.09, 3.859], [4.851, 0.902, 8.724], [11.244, 8.405, 2.174], [8.232, 6.209, 10.056], [5.59, 7.001, 5.463], [0.913, 0.614, 1.82], [3.265, 6.048, 9.723], [1.666, 3.095, 3.682], [4.877, 0.759, 5.22], [10.446, 2.343, 2.96], [7.262, 4.028, 9.068], [7.373, 1.585, 9.661], [0.8, 5.954, 1.904], [3.837, 4.793, 0.727], [3.112, 3.275, 5.958], [5.723, 5.77, 10.485], [5.373, 4.03, 4.599], [5.647, 3.049, 7.269], [0.774, 7.306, 4.328], [4.524, 0.325, 0.328], [2.07, 9.785, 1.292], [2.33, 11.196, 10.578], [9.913, 6.362, 3.189], [7.797, 2.296, 3.41]], "Si": [[10.625, 4.055, 6.142], [9.271, 9.076, 7.533], [4.355, 7.799, 2.052], [0.03, 6.975, 2.903], [4.218, 5.991, 11.023], [0.239, 5.126, 0.603], [8.932, 6.457, 0.144], [6.902, 5.598, 9.398], [9.286, 2.333, 4.08], [3.405, 0.174, 4.55], [6.141, 10.929, 5.567], [1.739, 6.573, 9.572], [8.81, 0.569, 6.446], [1.807, 2.627, 5.226], [8.548, 1.635, 10.822], [8.367, 6.721, 2.916], [7.037, 1.896, 2.031]], "Ti": [[5.82, 5.775, 4.188], [0.035, 10.215, 2.25], [4.839, 2.807, 5.752], [0.528, 7.055, 6.504], [9.279, 9.633, 10.928], [0.776, 2.432, 2.208], [5.906, 10.286, 0.618], [1.401, 9.653, 10.97], [4.282, 3.055, 0.756], [8.931, 3.158, 8.598], [4.096, 10.992, 9.724], [2.824, 0.277, 1.244], [7.901, 10.014, 2.718], [6.163, 7.751, 7.01], [5.857, 2.393, 9.025], [3.605, 9.178, 6.976], [2.027, 8.75, 4.328]]}}, "run_times": ["melt and quench on the learned potential PET-MAD-S 1.6 (with VASP's single points, to correct its pressure), 6 runs (102 atoms): 4,018 to 7,160 s each on 4 vCPUs (AMD EPYC, Intel Xeon).", "r²SCAN+rVV10 relaxation in VASP, 6 runs (102 atoms): 560 to 3,394 s each on 16 vCPUs (AMD EPYC, Intel Xeon).", "r²SCAN response to a field in VASP, 4 runs (102 atoms): 904 to 2,586 s each on 16 vCPUs (AMD EPYC, Intel Xeon).", "r²SCAN+rVV10 force constants in VASP, 4 runs (102 atoms): 724 to 992 s each on 16 vCPUs (AMD EPYC, Intel Xeon).", "r²SCAN+rVV10 elastic constants in VASP, 6 runs (102 atoms): 1,266 to 1,731 s each on 16 vCPUs (AMD EPYC, Intel Xeon).", "HSE06 levels in VASP, 4 runs (102 atoms): 173 to 267 s each on 16 vCPUs (AMD EPYC).", "r²SCAN optical spectrum in VASP, 4 runs (102 atoms): 593 to 902 s each on 16 vCPUs (AMD EPYC, Intel Xeon).", "r²SCAN response to a field in VASP (again, by damped steps, as the Born charges had missed their sum rule), 2 runs (102 atoms): 1,893 to 3,681 s each on 16 vCPUs (AMD EPYC, Intel Xeon)."]}